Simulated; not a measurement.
{"what": "the B 1s and O 1s XPS lines at a defect", "defect": "a dangling bond on Si, backed by three O", "passivant": "B in place of the Si", "place": "4.3 Å into the amorphous SiO₂ from interface 2, strained Si₀.₇₅Ge₀.₂₅(110) under SiO₂", "stack": "SiO₂ on strained Si₀.₇₅Ge₀.₂₅(110)", "series": ["XPS lines: one dangling bond's passivants (at H127, a dangling bond on Si, backed by three O) in a stack of SiO₂ on strained Si₀.₇₅Ge₀.₂₅(110), by the passivant", "XPS lines: B in place of the Si on the dangling bonds in a stack of SiO₂ on strained Si₀.₇₅Ge₀.₂₅(110)", "XPS lines: B in place of the X (X is the site's own atom), at the dangling bond that H127 leaves in a stack of SiO₂ on Si(110), and in stacks of the same bonding, by the channel's share of Ge"], "model": "The clean cell has 231 atoms and is 10.9 × 11.5 Å in the plane. It repeats 19 Å of Si₀.₇₅Ge₀.₂₅ and 12 Å of amorphous SiO₂, with no vacuum. In the plane the Si₀.₇₅Ge₀.₂₅ has r²SCAN's lattice constant of Si (a = 5.444 Å). The alloy has its share of Ge in each plane, at random, but its atoms that bond to the film's anions are all Si, and so are those that bear H. Its band edges are those of a 16-atom cell, which in r²SCAN lay within 0.06 eV (about 10% of the gap) of the mean of six random 64-atom ones. The film is one small, fully bonded network of about 2.3 g/cm³, which stands in for the glass. The channel's atoms with one, two and three bonds to O number 10, 1 and 0 at interface 1, and 10, 0 and 0 at interface 2. The cell has the bonds of a model of SiO₂ on Si(110). That is one of 48 networks that were annealed by switching bonds under a model of springs, with six H atoms on chosen sorts of site. The learned potential PET-MAD relaxed the lowest, and r²SCAN chose among eight for a low energy, a clean gap, a small field in the channel and a usual density. The cell was aged until 47 anneals and pushes with PET-MAD proposed nothing that r²SCAN put 0.01 eV lower. r²SCAN then relaxed its atoms and its period. A real interface has many local structures, and this is only one.", "method": "XPS binding energies by ΔSCF in VASP 6.6.1, with plane waves to 420 eV and PAW potentials, in the screened hybrid HSE06, the meta-GGA r²SCAN and the GGA PBEsol, each self-consistent. A binding energy is the total energy with one core electron taken from one atom, less the ground state's, with the atoms held. The valence electrons relax about the hole. The hole is spherical and has no spin, and the other core electrons are frozen, so there are no multiplets, spin–orbit splittings, satellites or widths. The structures were relaxed beforehand in our DFT code's HSE06. The runs have the one k-point (¼, ¼, ¼). The electron leaves the cell, and the hole's periodic images are removed by this study's own solution of Komsa and Pasquarello's model, with the layers' calculated optical permittivities. That leaves a lone hole at its nearest interface, with the thick layer on each side going on for ever, and with any layer of under 8.5 Å between them as it is. No layer has free carriers. The defect has the lowest form that a search found near its site, from starts that were built by rule or proposed by learned potentials. It's named as it was built, and its bonds show what it became. Only a few of the added and near atoms have a hole. Most near ones were picked for a bond to an added atom or for the largest change of their potential in our DFT code, so they aren't typical. Each charge has the spin that a search for lower electronic states found in our DFT code, and keeps it with the hole. Of the charges that stayed at the defect, those given are up to three that HSE06 has lowest as the Fermi level crosses the gap of Si₀.₇₅Ge₀.₂₅, with the one at its top, and the neutral one of a bare O vacancy. None under −4 was tried, and those over +4 only for some impurities and added protons. The defect's own images are removed by that model too, with static permittivities, and its cell is lined up with the clean stack at the far atoms. The PAW files are B_GW, Ge_d_GW, H, O and Si_GW. VASP's warning from BRMIX comes once, as a charged cell's run starts from neutral atoms' densities, and is harmless there. Where mixing didn't settle, a run went on by direct minimisation, and any error from FEXCP is that first try's.", "known_errors": "Against measurements, this study's HSE06 values (r²SCAN's at metals) were off on average by 0.32 eV (28.4%) in 55 shifts of atoms at interfaces or defects (with the right sign in 50 of the 51 of 0.3 eV or more), 0.33 eV (12.1%) in 16 shifts between layers (with the right sign in 16 of the 16 of 0.3 eV or more) and 0.42 eV (42% of a typical shift of 1 eV) in 38 lines counted from another element's or from a metal's Fermi level. Our marks are 25% with nine right signs in ten for each of the first two groups, and 0.5 eV for the third. By those, the first misses. Without GeO₂'s values, whose miss led us to change Ge's PAW file, the first group was 0.29 eV (26.6%) off, and the first misses. 49 more measured values have no calculated one. A measured peak's assignment to a bonding is itself often inferred, and some were measured on another shell, as Ga's and Ge's 3d. Of the shifts in the first two groups, O's 12 were 0.50 eV (32.1%) off. As a test of the frozen core, HSE06's shifts between gas molecules were set against all-electron ΔSCF in PySCF: B 1s was, in one shift, 0.33 eV (7%) too large; O 1s was, on average over 15 shifts, 0.02 eV (1%) off. In r²SCAN, a cell of twice the area moved six shifts in three clean stacks by up to 0.04 eV (4% of a shift of 1 eV), and a 4 × 4 mesh of k-points by up to 0.01. A shift between two layers includes this model's interface dipole. Its error can only be judged from the band offsets, which have the functional's own error too. Over this study's defects the size checks average 0.02, 0.03 and 0.07 eV at charges 0, ±1 and ±2 (about 9, 3 and 6% of the initial-state changes), though far-reaching forms have none. At ±3 and ±4, where few have one, the correction for the defect's images averages 0.4 eV (25%). No higher charge has one, so those are the least sure. ", "notes": ["No value is given where a run didn't converge or gave no result. That is so in HSE06 for B232 in charge 0.", "No value is given where the hole pulls an empty level under the filled ones, and draws electrons into it, which sudden photoemission need not do. That is so in r²SCAN and PBEsol for B232 in charge 0."], "conventions": "A shift is positive where the binding energy is higher, and counts from a layer's mean line in the clean stack: O 1s from that of the amorphous SiO₂. A mean line is that of the layer's regular inner atoms, with their mean initial state and the mean screening of up to three of them. A shift's initial-state part is that of the core's Kohn–Sham level in the ground state, and its final-state part is the rest, which comes from how the hole is screened. Each binding energy is calculated as a difference from the same line in a gas, and put on an absolute scale by the measured B 1s at 202.85 eV in BF₃ (as given in Beach, Lawrence Berkeley Laboratory report LBL-19459, 1985) and O 1s at 539.9 eV in H₂O (as given in Huang, J. Chem. Theory Comput., 20, 7990, 2024). A shift uses no measured value. The valence edge of Si₀.₇₅Ge₀.₂₅ is its bulk's, at the layer's middle in the clean stack, in each functional's own bands, and a crystal's includes spin–orbit coupling. Its distance from this cell's last filled level is our DFT code's, with r²SCAN's for PBEsol. A measurement from the Fermi level is higher by that level's height over the edge. An IAO charge is an atom's charge in our DFT code's intrinsic atomic orbitals, in HSE06, without the hole. Atoms keep their numbers in the clean stack. A depth counts from the plane that divides two layers, which an interface's own atoms can lie on either side of. Both interfaces are strained Si₀.₇₅Ge₀.₂₅(110) under SiO₂. Added atoms follow the last. A change is an atom's binding energy with the defect, less its own in the clean stack. Places in Å count from the defect's centre, with z across the layers.", "mean_lines_of_the_clean_stack": [{"line": "O 1s", "layer": "amorphous SiO₂", "inner_atoms": 34, "of_which_a_hole_counts_in_the_mean": 3, "shift_eV": "the zero", "O 1s binding energy from the valence edge of Si₀.₇₅Ge₀.₂₅, eV": {"HSE06": 532.33, "r²SCAN": 532.63, "PBEsol": 532.78}, "standard_deviation_of_their_initial_state_shifts_in_PBEsol_eV": 0.12, "slope_of_the_layer's_initial_state_shifts_along_z_in_PBEsol_eV_per_nm": 0.03, "part of the line that is screening by the other layers, in the continuum model, eV": -0.22}], "the_same_atoms_in_the_clean_stack": [{"atom": "O204", "place": "5.3 Å into the amorphous SiO₂ from interface 2", "bonds_angstrom": {"Si139": 1.613, "Si126": 1.63}, "bond_angles_degrees": [125], "iao_charge": -0.92, "O 1s shift, eV": {"HSE06": -0.17, "r²SCAN": -0.17, "PBEsol": -0.18}, "parts_of_PBEsol's_shift_eV": {"initial_state": -0.11, "final_state": -0.07}}, {"atom": "O208", "place": "4.1 Å into the amorphous SiO₂ from interface 2", "bonds_angstrom": {"Si147": 1.593, "Si126": 1.597}, "bond_angles_degrees": [164], "iao_charge": -0.93, "O 1s shift, eV": {"HSE06": -0.25, "r²SCAN": -0.22, "PBEsol": -0.22}, "parts_of_PBEsol's_shift_eV": {"initial_state": -0.22, "final_state": 0.0}}], "with_the_defect": [{"charge": "0", "net_spin_moment_mu_B": 0, "Fermi levels at which our DFT code's HSE06 has it lowest of the charges that stayed at the defect, in eV over the valence edge of Si₀.₇₅Ge₀.₂₅ where that layer comes nearest, in a gap of 0.9 eV": [0.0, 0.9], "place": "4.1 Å into the amorphous SiO₂ from interface 2", "new_bonds_angstrom": {"O172–B232": 1.36, "O204–B232": 1.36, "O208–B232": 1.35}, "atoms_with_a_hole": [{"atom": "B232", "which": "added", "place": "4.1 Å into the amorphous SiO₂ from interface 2", "bonds_angstrom": {"O208": 1.35, "O172": 1.36, "O204": 1.362}, "bond_angles_degrees": [118, 121, 122], "iao_charge": 0.73}, {"atom": "O204", "which": "bonded to the added B", "place": "5.2 Å into the amorphous SiO₂ from interface 2", "bonds_angstrom": {"B232": 1.362, "Si139": 1.621}, "bond_angles_degrees": [130], "iao_charge": -0.71, "O 1s shift, eV": {"HSE06": 0.13, "r²SCAN": 0.12, "PBEsol": 0.12}, "parts_of_PBEsol's_shift_eV": {"initial_state": 0.06, "final_state": 0.06}, "change_eV": {"HSE06": 0.3, "r²SCAN": 0.29, "PBEsol": 0.29}, "parts_of_PBEsol's_change_eV": {"initial_state": 0.17, "final_state": 0.12}}, {"atom": "O208", "which": "bonded to the added B", "place": "4.2 Å into the amorphous SiO₂ from interface 2", "bonds_angstrom": {"B232": 1.35, "Si147": 1.6}, "bond_angles_degrees": [151], "iao_charge": -0.71, "O 1s shift, eV": {"HSE06": 0.02, "r²SCAN": 0.02, "PBEsol": 0.02}, "parts_of_PBEsol's_shift_eV": {"initial_state": -0.07, "final_state": 0.09}, "change_eV": {"HSE06": 0.26, "r²SCAN": 0.24, "PBEsol": 0.24}, "parts_of_PBEsol's_change_eV": {"initial_state": 0.15, "final_state": 0.09}}], "near_atoms_angstrom": {"B232": [0.0, 0.0, 0.0], "O208": [-1.35, -0.09, -0.03], "O172": [0.58, 0.52, 1.12], "O204": [0.75, -0.38, -1.07], "Si139": [0.33, -0.52, -2.63], "Si143": [1.99, 0.54, 1.86], "Si147": [-2.69, -0.94, 0.13], "O210": [-1.07, -1.3, -2.84], "O199": [2.8, -0.83, 1.56], "O194": [0.16, 0.95, -3.22], "O168": [1.23, -3.19, 0.53], "O203": [-2.55, -2.41, -0.52], "O169": [-2.94, -1.26, 1.7], "O212": [2.93, 1.77, 1.4], "O217": [-0.97, -3.07, 1.98], "O215": [-3.84, -0.09, -0.62], "O188": [1.81, 0.65, 3.46]}, "PBEsol's initial-state changes of the near atoms' lines, with no hole, eV": {"O208 1s": 0.15, "O172 1s": 0.09, "O204 1s": 0.17, "Si139 2p": 0.07, "Si143 2p": 0.08, "Si147 2p": 0.03, "O210 1s": 0.03, "O199 1s": -0.01, "O194 1s": 0.03, "O168 1s": 0.02, "O203 1s": -0.01, "O169 1s": -0.02, "O212 1s": 0.02, "O217 1s": 0.02, "O215 1s": 0.04, "O188 1s": -0.01}}], "agreement_of_the_functionals_on_the_changes": {"margin": 0.1, "all methods": {"on_each_atom's_sign": {"agree": 2, "disagree": 0}, "on_each_pair's_order": {"agree": 0, "disagree": 0, "too_close_to_tell": 1}}, "r²SCAN against HSE06": {"on_each_atom's_sign": {"agree": 2, "disagree": 0}, "on_each_pair's_order": {"agree": 0, "disagree": 0, "too_close_to_tell": 1}, "mean_difference": -0.015, "mean_absolute_difference_as_percent_of_the_mean_size": 5.4, "mean_absolute_difference_in_changes_between_atoms_as_percent_of_their_mean_size": null}, "PBEsol against HSE06": {"on_each_atom's_sign": {"agree": 2, "disagree": 0}, "on_each_pair's_order": {"agree": 0, "disagree": 0, "too_close_to_tell": 1}, "mean_difference": -0.015, "mean_absolute_difference_as_percent_of_the_mean_size": 5.4, "mean_absolute_difference_in_changes_between_atoms_as_percent_of_their_mean_size": null}}, "median minutes for one hole on 32 CPUs, with each functional starting from the last one's orbitals": {"PBEsol": 4.1, "r²SCAN": 5.1, "HSE06": 23.9}, "run_times": ["single points of the ground state in VASP, in PBEsol, then r²SCAN, then HSE06, 2 runs (230 to 231 atoms): 2,427 to 2,565 s each on 32 vCPUs (AMD EPYC, Intel Xeon).", "single points with a core hole in VASP, in PBEsol, then r²SCAN, then HSE06, 8 runs (230 to 231 atoms): 1,589 to 6,662 s each on 32 vCPUs (AMD EPYC, Intel Xeon)."]}